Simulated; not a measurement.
{"formula": "MnFeCl4", "space_group": "C2/m", "property": "relaxed structure and formation energy", "method": {"name": "r²SCAN+U+rVV10 (U = 1.7 eV on Mn and 2.5 eV on Fe)", "program": "dft", "known_error": "On oxides and halides with a U in our tests, it missed measured formation enthalpies by 0.03 eV per atom and volumes by 2% on average. Its competing phases and elements may have used any of our builds. Put on one zero, their energies agreed within 0.13 meV per atom in nine of ten, but about one magnetic run in fifty ended in another state."}, "notes": ["A learned potential took the relaxation's first steps, and DFT finished it. No distortion of lower symmetry was looked for, except any that an order of spins or orbitals brings, so the crystal may be unstable against one.", "The hull is built from a list of measured and predicted phases of these elements, in the same method. Most of those were relaxed by a learned potential and then loosely by DFT, which in a few left the potential's cell as it was.", "The energies of the metals with a U, and of O₂, F₂ and Cl₂, each have a shift that is fitted to measured formation enthalpies.", "A label such as Cl1 counts that element's sites, in the structure's order.", "Through its 6 Cl, Mn shares edges with 6 Mn. Through its 6 Cl, Fe shares edges with 6 Fe.", "The formation energy is relative to Mn's fitted energy, Fe's fitted energy and Cl₂'s fitted energy.", "In our tests on five chlorides and bromides, the gap in r²SCAN with a U was up to 1.5 eV too narrow.", "r²SCAN+U+rVV10 can choose the wrong magnetic order, or give one to a crystal that really has none.", "With a U, an order of the d orbitals can distort a crystal far more than it really does."], "caution": "Some of these results are doubtful; see the notes after them.", "structure": {"cell": {"a": 6.341, "b": 3.613, "c": 11.812, "beta": 100.31}, "sites": [["Mn", "2a", 0, 0, 0], ["Fe", "2d", 0, 0.5, 0.5], ["Cl", "4i", 0.1265, 0, 0.3831], ["Cl", "4i", 0.2921, 0, 0.8782]], "relaxed_in": "r²SCAN+U+rVV10 (U = 1.7 eV on Mn and 2.5 eV on Fe)", "before_relaxation": {"source": "a calculated one, made by putting other elements into a structure from the Materials Project or the Crystallography Open Database and relaxing it with the learned potential PET-OMat", "space_group": "R-3m", "cell": {"a": 3.625, "c": 39.721}, "sites": [["Mn", "3a", 0, 0, 0], ["Fe", "3b", 0, 0, 0.5], ["Cl", "6c", 0, 0, 0.1327], ["Cl", "6c", 0, 0, 0.2975]]}}, "values": {"formation_energy_eV_per_atom": -1.424, "energy_above_hull_meV_per_atom": 3, "band_gap_eV": 2.63, "gap_is_direct": false, "least_direct_gap_eV": 2.71, "density_g_per_cm3": 3.15, "volume_Å3_per_atom": 22.19, "magnetic_order": "ferrimagnetic", "kind_of_order_is_decided_in_this_method": false, "net_moment_μB_per_formula_unit": 1.0, "dimensions_of_bonding": 2, "is_polar": false, "nearest_neighbours_Å": {"Fe–Cl": 2.49, "Mn–Cl": 2.53}, "neighbours": {"Mn": "6 Cl (4 at 2.53 and 2 at 2.54 Å) [MnCl₆ octahedron]", "Fe": "6 Cl (4 at 2.49 and 2 at 2.52 Å) [FeCl₆ octahedron, angles 87 to 93°]", "Cl1": "3 Fe (2 at 2.49 and 1 at 2.52 Å)", "Cl2": "3 Mn (2 at 2.53 and 1 at 2.54 Å)"}, "shortest_distances_of_other_pairs_Å": {"Mn–Mn": 3.61, "Fe–Fe": 3.61}, "lowest_mixture_of_other_formulas": [{"formula": "FeCl2", "space_group": "C2/m", "share_of_atoms": 0.5, "formation_energy_eV_per_atom": -1.217, "structure_is_from": "the Materials Project"}, {"formula": "MnCl2", "space_group": "R-3m", "share_of_atoms": 0.5, "formation_energy_eV_per_atom": -1.635, "structure_is_from": "the Materials Project"}], "energy_above_that_mixture_meV_per_atom": 3}, "notes_on_the_results": {"notes": ["The crystal's structure is within 0.1 Å of space group R-3m.", "The crystal's relaxation began in space group R-3m with 6 atoms in the primitive cell, and didn't keep that symmetry.", "The strongest bonds, judged by their lengths, form layers, and the shortest contact between those is Cl–Cl at 3.69 Å.", "Another structure of this formula, one from Alexandria in space group P-42c, lies 97 meV per atom above the crystal.", "The magnetic order is undecided, since the lowest states are too close to rank with confidence.", "Occupations of the d shells' natural orbitals, out of 1 for each spin, with U = 2.5 eV on Fe and 1.7 eV on Mn: Mn, majority 1.00 × 5 and minority 0.10 × 2, 0.02 × 3; Fe, majority 1.00 × 5 and minority 0.99, 0.13, 0.10, 0.02 × 2.", "The electrons with a U may settle in several states, and this is the lowest that a search found in this cell. The orbitals with a U have less symmetry than the starting structure, and the atoms were free to follow.", "The band gap is indirect, from a point near k = (0, 0.5, 0) to the zone-boundary point k = (1, 0, −0.5). Both edges of the gap belong to the majority spin. The least direct gap within one spin lies at the zone-boundary point k = (1, 0, 0). Here k is in the reciprocal axes of the conventional cell."]}, "run_times": {"relaxation_and_ground_state": ["r²SCAN+U+rVV10 single point (6 atoms, 100 k-points, spin-polarised): 24 s on 4 vCPUs (Intel Xeon 6975P-C).", "r²SCAN+U+rVV10 search for the lowest filling of the orbitals, 3 runs (6 atoms, 16 k-points, spin-polarised, light settings): 8 s to 1.7 min each on 4 vCPUs, summing to 2.9 min.", "r²SCAN+U+rVV10 single point, 10 runs (6 atoms, spin-polarised): from 4 s (36 k-points, light settings) to 25 s (100 k-points) on 4 vCPUs, summing to 2.1 min.", "r²SCAN+U+rVV10 relaxation, 7 runs (spin-polarised): from 10 s (6 atoms, 80 k-points, 2 steps) to 72 s (12 atoms, 144 k-points, 2 steps) on 4 vCPUs (Intel Xeon), summing to 4.6 min.", "r²SCAN+U+rVV10 single point, 13 runs (spin-polarised, light settings): from 8 s (6 atoms, 80 k-points) to 58 s (12 atoms, 100 k-points) on 4 vCPUs, summing to 4.4 min.", "r²SCAN+U+rVV10 single point, 8 runs (spin-polarised, light settings): from 5 s (12 atoms, 40 k-points) to 18 s (24 atoms, 48 k-points) on 16 vCPUs (AMD EPYC), summing to 79 s.", "r²SCAN+U+rVV10 single point with band energies, 2 runs (6 atoms, 288 k-points, spin-polarised): 17 s (bands at 29 k-points) and 46 s (bands at 141 k-points) on 4 vCPUs (Intel Xeon 6975P-C).", "Together these used 83 vCPU-minutes."]}}